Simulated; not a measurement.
{"formula": "RbK3(SeO3)2", "space_group": "P-3", "property": "band gap", "method": {"name": "HSE06, without phonons or spin–orbit coupling, but for the values that name the coupling", "program": "dft", "known_error": "In our tests on crystals other than halides to which it gave 4 to 6 eV, HSE06 missed 14 measured band gaps by 0.4 eV on average, nearly always too narrow, and 28 edges of absorption by as much, either way."}, "notes": ["HSE06's band edges were sought on its k-mesh, at points where the ground state's bands lie at or near their edges, and where its own levels pointed to a narrower gap. So a place that symmetry doesn't fix is usually taken from those bands, and is only rough.", "Coordinates of k are in the reciprocal axes of the conventional cell."], "structure": {"cell": {"a": 6.193, "c": 7.2}, "sites": [["Rb", "1a", 0, 0, 0], ["K", "1b", 0, 0, 0.5], ["K", "2d", "1/3", "2/3", 0.3639], ["Se", "2d", "1/3", "2/3", 0.8223], ["O", "6g", 0.1292, 0.3915, 0.7212]], "relaxed_in": "r²SCAN", "starting_structure": "a calculated one, made by putting other elements into a structure from the Materials Project or the Crystallography Open Database and relaxing it with the learned potential PET-OMat"}, "values": {"band_gap_eV": 5.67, "gap_type": "indirect", "valence_top_at": "A", "conduction_bottom_at": "near k = (0.66, −0.33, 0.15)", "least_direct_gap_eV": 5.89, "least_direct_gap_at": "near k = (0.66, −0.34, 0.19)", "band_gap_with_spin_orbit_eV": 5.66}, "ground_state": {"method": "r²SCAN", "program": "dft", "energy_above_hull_meV_per_atom": 11, "band_gap_eV": 4.74, "magnetic_order": "none"}, "notes_on_the_results": {"notes": ["The gap with spin–orbit coupling is HSE06's, less the 0.01 eV that the coupling takes from the gap in r²SCAN on this structure."]}, "run_times": {"this_property": ["HSE06 single point with band energies (12 atoms, 3×3×3 k-mesh, bands at 6 k-points): 17 s on 16 vCPUs (Intel Xeon).", "r²SCAN+SOC single point with band energies (12 atoms, 4×4×4 k-mesh, with a search for the band edges over many further k-points): 9 s on 16 vCPUs (AMD EPYC).", "Together these used 6.9 vCPU-minutes.", "Of these, the runs added for a study of the band edges with spin–orbit coupling (methods run: r²SCAN+SOC) used 2.4 vCPU-minutes.", "A calculation may also rest on runs that weren't added for it."]}}